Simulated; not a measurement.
{"material": "amorphous Ge₀.₉La₀.₁O₁.₄₂N₀.₃₅ on GaN", "family": "amorphous insulators on GaN and silicon carbide", "design": {"channel": "GaN", "host": "Ge", "guest": "La", "share": 0.1, "nitrogen": 0.2}, "what": "one periodic stack of amorphous Ge₀.₉La₀.₁O₁.₄₂N₀.₃₅ and GaN(0001), with two interfaces", "formula": "Ga120La4Ge37H18N136O65", "method": "Quenched from the melt with the learned potential PET-MAD, and partly relaxed in r²SCAN with the channel's inner planes held. The barriers use this stack's line-up, HSE06 edges for the channel, and dielectric-dependent PBE0 edges for the vibrating glass. The channel is two mirrored halves, whose backs are capped with hydrogen and face each other across a gap.", "check_against_measurements": {"summary": "Barriers for holes were compared with 18 photoemission values from three groups, mostly of simple oxides on GaN. A change of insulator within one group's values was 0.63 eV off, against 1.03 eV for predicting no change, but among the metal oxides alone it was hardly better than predicting no change. Barriers for electrons failed the same check (1.6 eV off, no better than no change), and oxynitrides, the interface's own dipole and the other properties are unchecked.", "properties": {"barrier for holes": {"bar": "missed, with an error in a change of 0.63 eV, where 0.5 was allowed and predicting no change gives 1.03", "least_change_taken_as_resolved": "0.65 eV"}}, "failed": {"barrier for electrons": "an error in a change of 1.63 eV, against a bar of 0.50 and 1.60 for predicting no change"}}, "known_limit": "Against 12 measured cases on GaN and SiC, ten of this method's conduction edges were within about 0.8 eV, as often high as low. MgO's was about 3 eV too low, and that of an oxide of Al and Ti 1.5 eV too high. So a change in the barrier for electrons between insulators was no better than predicting none.", "caveats": ["By our own rule, a cell is partly crystallised if its cations' strongest Bragg peak is over half a perfect crystal's. Glassy ones have 0.15 to 0.4 of it, and some lie between.", "The hybrid's gaps of these glasses can miss those of real films by about 2 eV either way. Silica's is 9.9 eV against a measured 8.9 (Afanas'ev and Stesmans, 2000), and MgO's barriers on GaN are 2.3 eV for holes and 0.1 for electrons, against a measured 1.2 and 2.8 (Supardan and colleagues, 2019)."], "quench_ps": 14.1, "partly_crystallised": false, "strongest_bragg_peak_of_the_cations": 0.224, "barriers_ev": {"electrons": 0.641, "holes": 1.231}, "r2scan_gap_at_one_k_point_ev": 2.309, "largest_force_left_ev_angstrom": 0.122, "structure_from_learned_potential": {"lattice_angstrom": [[9.567, 5.524, 0.0], [-9.567, 5.524, 0.0], [0.0, 0.0, 47.263]], "sites_fractional": [["Ga", 0.9944, 0.4958, 0.5956], ["Ga", 0.1671, 0.8367, 0.5938], ["Ga", 0.9934, 0.9962, 0.5921], ["Ga", 0.1607, 0.3296, 0.5919], ["Ga", 0.3378, 0.6667, 0.594], ["Ga", 0.3262, 0.1599, 0.592], ["Ga", 0.4958, 0.4932, 0.5955], ["Ga", 0.6646, 0.8311, 0.5917], ["Ga", 0.4958, 0.9954, 0.593], ["Ga", 0.6612, 0.3298, 0.5907], ["Ga", 0.8403, 0.666, 0.598], ["Ga", 0.8288, 0.1657, 0.5912], ["N", 0.1651, 0.6642, 0.5828], ["N", 0.3326, 0.9987, 0.5788], ["N", 0.1592, 0.1617, 0.5791], ["N", 0.3337, 0.4969, 0.5804], ["N", 0.5001, 0.8318, 0.5783], ["N", 0.4934, 0.3308, 0.5794], ["N", 0.6673, 0.6603, 0.5834], ["N", 0.8297, 0.9982, 0.5788], ["N", 0.6611, 0.1628, 0.5792], ["N", 0.833, 0.5005, 0.5807], ["N", 0.9962, 0.83, 0.5798], ["N", 0.9959, 0.3348, 0.5792], ["Ga", 0.1664, 0.6661, 0.5399], ["Ga", 0.3334, 0.9998, 0.5383], ["Ga", 0.1655, 0.1658, 0.5383], ["Ga", 0.3343, 0.5, 0.539], ["Ga", 0.4999, 0.8334, 0.5381], ["Ga", 0.4987, 0.3334, 0.5385], ["Ga", 0.6673, 0.6649, 0.54], ["Ga", 0.8332, 0.9999, 0.538], ["Ga", 0.6655, 0.1655, 0.5382], ["Ga", 0.8345, 0.5014, 0.5393], ["Ga", 0.9991, 0.8323, 0.539], ["Ga", 0.9996, 0.3343, 0.5384], ["N", 0.0, 0.5, 0.5252], ["N", 0.1667, 0.8333, 0.5252], ["N", 0.0, 0.0, 0.5252], ["N", 0.1667, 0.3333, 0.5252], ["N", 0.3333, 0.6667, 0.5252], ["N", 0.3333, 0.1667, 0.5252], ["N", 0.5, 0.5, 0.5252], ["N", 0.6667, 0.8333, 0.5252], ["N", 0.5, 0.0, 0.5252], ["N", 0.6667, 0.3333, 0.5252], ["N", 0.8333, 0.6667, 0.5252], ["N", 0.8333, 0.1667, 0.5252], ["Ga", 0.0, 0.5, 0.4837], ["Ga", 0.1667, 0.8333, 0.4837], ["Ga", 0.0, 0.0, 0.4837], ["Ga", 0.1667, 0.3333, 0.4837], ["Ga", 0.3333, 0.6667, 0.4837], ["Ga", 0.3333, 0.1667, 0.4837], ["Ga", 0.5, 0.5, 0.4837], ["Ga", 0.6667, 0.8333, 0.4837], ["Ga", 0.5, 0.0, 0.4837], ["Ga", 0.6667, 0.3333, 0.4837], ["Ga", 0.8333, 0.6667, 0.4837], ["Ga", 0.8333, 0.1667, 0.4837], ["N", 0.1667, 0.6667, 0.4702], ["N", 0.3333, 1.0, 0.4702], ["N", 0.1667, 0.1667, 0.4702], ["N", 0.3333, 0.5, 0.4702], ["N", 0.5, 0.8333, 0.4702], ["N", 0.5, 0.3333, 0.4702], ["N", 0.6667, 0.6667, 0.4702], ["N", 0.8333, 1.0, 0.4702], ["N", 0.6667, 0.1667, 0.4702], ["N", 0.8333, 0.5, 0.4702], ["N", 0.0, 0.8333, 0.4702], ["N", 1.0, 0.3333, 0.4702], ["Ga", 0.1667, 0.6667, 0.4288], ["Ga", 0.3333, 1.0, 0.4288], ["Ga", 0.1667, 0.1667, 0.4288], ["Ga", 0.3333, 0.5, 0.4288], ["Ga", 0.5, 0.8333, 0.4288], ["Ga", 0.5, 0.3333, 0.4288], ["Ga", 0.6667, 0.6667, 0.4288], ["Ga", 0.8333, 1.0, 0.4288], ["Ga", 0.6667, 0.1667, 0.4288], ["Ga", 0.8333, 0.5, 0.4288], ["Ga", 0.0, 0.8333, 0.4288], ["Ga", 1.0, 0.3333, 0.4288], ["N", 0.0, 0.5, 0.4153], ["N", 0.1667, 0.8333, 0.4153], ["N", 0.0, 0.0, 0.4153], ["N", 0.1667, 0.3333, 0.4153], ["N", 0.3333, 0.6667, 0.4153], ["N", 0.3333, 0.1667, 0.4153], ["N", 0.5, 0.5, 0.4153], ["N", 0.6667, 0.8333, 0.4153], ["N", 0.5, 0.0, 0.4153], ["N", 0.6667, 0.3333, 0.4153], ["N", 0.8333, 0.6667, 0.4153], ["N", 0.8333, 0.1667, 0.4153], ["Ga", 0.0, 0.5, 0.3738], ["Ga", 0.1667, 0.8333, 0.3738], ["Ga", 0.0, 0.0, 0.3738], ["Ga", 0.1667, 0.3333, 0.3738], ["Ga", 0.3333, 0.6667, 0.3738], ["Ga", 0.3333, 0.1667, 0.3738], ["Ga", 0.5, 0.5, 0.3738], ["Ga", 0.6667, 0.8333, 0.3738], ["Ga", 0.5, 0.0, 0.3738], ["Ga", 0.6667, 0.3333, 0.3738], ["Ga", 0.8333, 0.6667, 0.3738], ["Ga", 0.8333, 0.1667, 0.3738], ["N", 0.1667, 0.6667, 0.3603], ["N", 0.3333, 1.0, 0.3603], ["N", 0.1667, 0.1667, 0.3603], ["N", 0.3333, 0.5, 0.3603], ["N", 0.5, 0.8333, 0.3603], ["N", 0.5, 0.3333, 0.3603], ["N", 0.6667, 0.6667, 0.3603], ["N", 0.8333, 1.0, 0.3603], ["N", 0.6667, 0.1667, 0.3603], ["N", 0.8333, 0.5, 0.3603], ["N", 0.0, 0.8333, 0.3603], ["N", 1.0, 0.3333, 0.3603], ["H", 0.3333, 1.0, 0.3387], ["H", 0.1667, 0.1667, 0.3387], ["H", 0.3333, 0.5, 0.3387], ["H", 0.5, 0.8333, 0.3387], ["H", 0.6667, 0.6667, 0.3387], ["H", 0.6667, 0.1667, 0.3387], ["H", 0.8333, 0.5, 0.3387], ["H", 0.0, 0.8333, 0.3387], ["H", 1.0, 0.3333, 0.3387], ["Ga", 0.0112, 0.5079, 0.9989], ["Ga", 0.1765, 0.8358, 0.9996], ["Ga", 0.9978, 0.9979, 0.9991], ["Ga", 0.171, 0.3359, 0.0021], ["Ga", 0.3418, 0.6688, 0.0012], ["Ga", 0.3319, 0.1646, 0.0036], ["Ga", 0.5036, 0.4976, 0.9972], ["Ga", 0.67, 0.8338, 0.0021], ["Ga", 0.5049, 0.0057, 0.9991], ["Ga", 0.676, 0.3388, 0.001], ["Ga", 0.8363, 0.6657, 0.9963], ["Ga", 0.8367, 0.1666, 0.0], ["N", 0.1769, 0.6716, 0.0144], ["N", 0.3381, 0.001, 0.0146], ["N", 0.1648, 0.1645, 0.0151], ["N", 0.3418, 0.5028, 0.0135], ["N", 0.504, 0.8388, 0.0136], ["N", 0.5028, 0.3338, 0.0128], ["N", 0.67, 0.6641, 0.013], ["N", 0.835, 0.0005, 0.0143], ["N", 0.6715, 0.1696, 0.014], ["N", 0.8435, 0.5068, 0.0133], ["N", 0.0039, 0.8318, 0.0111], ["N", 0.0023, 0.3359, 0.0129], ["Ga", 0.1678, 0.6673, 0.0551], ["Ga", 0.334, 0.9992, 0.0553], ["Ga", 0.1655, 0.1657, 0.0556], ["Ga", 0.3354, 0.5007, 0.0549], ["Ga", 0.5004, 0.8346, 0.0549], ["Ga", 0.5009, 0.3345, 0.0547], ["Ga", 0.6674, 0.6655, 0.0542], ["Ga", 0.834, 0.0005, 0.0552], ["Ga", 0.6671, 0.1668, 0.0549], ["Ga", 0.8356, 0.5021, 0.0544], ["Ga", 0.0001, 0.8325, 0.0536], ["Ga", 0.9997, 0.3339, 0.0545], ["N", 0.0, 0.5, 0.0685], ["N", 0.1667, 0.8333, 0.0685], ["N", 0.0, 0.0, 0.0685], ["N", 0.1667, 0.3333, 0.0685], ["N", 0.3333, 0.6667, 0.0685], ["N", 0.3333, 0.1667, 0.0685], ["N", 0.5, 0.5, 0.0685], ["N", 0.6667, 0.8333, 0.0685], ["N", 0.5, 0.0, 0.0685], ["N", 0.6667, 0.3333, 0.0685], ["N", 0.8333, 0.6667, 0.0685], ["N", 0.8333, 0.1667, 0.0685], ["Ga", 0.0, 0.5, 0.1099], ["Ga", 0.1667, 0.8333, 0.1099], ["Ga", 0.0, 0.0, 0.1099], ["Ga", 0.1667, 0.3333, 0.1099], ["Ga", 0.3333, 0.6667, 0.1099], ["Ga", 0.3333, 0.1667, 0.1099], ["Ga", 0.5, 0.5, 0.1099], ["Ga", 0.6667, 0.8333, 0.1099], ["Ga", 0.5, 0.0, 0.1099], ["Ga", 0.6667, 0.3333, 0.1099], ["Ga", 0.8333, 0.6667, 0.1099], ["Ga", 0.8333, 0.1667, 0.1099], ["N", 0.1667, 0.6667, 0.1234], ["N", 0.3333, 1.0, 0.1234], ["N", 0.1667, 0.1667, 0.1234], ["N", 0.3333, 0.5, 0.1234], ["N", 0.5, 0.8333, 0.1234], ["N", 0.5, 0.3333, 0.1234], ["N", 0.6667, 0.6667, 0.1234], ["N", 0.8333, 1.0, 0.1234], ["N", 0.6667, 0.1667, 0.1234], ["N", 0.8333, 0.5, 0.1234], ["N", 0.0, 0.8333, 0.1234], ["N", 1.0, 0.3333, 0.1234], ["Ga", 0.1667, 0.6667, 0.1649], ["Ga", 0.3333, 1.0, 0.1649], ["Ga", 0.1667, 0.1667, 0.1649], ["Ga", 0.3333, 0.5, 0.1649], ["Ga", 0.5, 0.8333, 0.1649], ["Ga", 0.5, 0.3333, 0.1649], ["Ga", 0.6667, 0.6667, 0.1649], ["Ga", 0.8333, 1.0, 0.1649], ["Ga", 0.6667, 0.1667, 0.1649], ["Ga", 0.8333, 0.5, 0.1649], ["Ga", 0.0, 0.8333, 0.1649], ["Ga", 1.0, 0.3333, 0.1649], ["N", 0.0, 0.5, 0.1784], ["N", 0.1667, 0.8333, 0.1784], ["N", 0.0, 0.0, 0.1784], ["N", 0.1667, 0.3333, 0.1784], ["N", 0.3333, 0.6667, 0.1784], ["N", 0.3333, 0.1667, 0.1784], ["N", 0.5, 0.5, 0.1784], ["N", 0.6667, 0.8333, 0.1784], ["N", 0.5, 0.0, 0.1784], ["N", 0.6667, 0.3333, 0.1784], ["N", 0.8333, 0.6667, 0.1784], ["N", 0.8333, 0.1667, 0.1784], ["Ga", 0.0, 0.5, 0.2198], ["Ga", 0.1667, 0.8333, 0.2198], ["Ga", 0.0, 0.0, 0.2198], ["Ga", 0.1667, 0.3333, 0.2198], ["Ga", 0.3333, 0.6667, 0.2198], ["Ga", 0.3333, 0.1667, 0.2198], ["Ga", 0.5, 0.5, 0.2198], ["Ga", 0.6667, 0.8333, 0.2198], ["Ga", 0.5, 0.0, 0.2198], ["Ga", 0.6667, 0.3333, 0.2198], ["Ga", 0.8333, 0.6667, 0.2198], ["Ga", 0.8333, 0.1667, 0.2198], ["N", 0.1667, 0.6667, 0.2334], ["N", 0.3333, 1.0, 0.2334], ["N", 0.1667, 0.1667, 0.2334], ["N", 0.3333, 0.5, 0.2334], ["N", 0.5, 0.8333, 0.2334], ["N", 0.5, 0.3333, 0.2334], ["N", 0.6667, 0.6667, 0.2334], ["N", 0.8333, 1.0, 0.2334], ["N", 0.6667, 0.1667, 0.2334], ["N", 0.8333, 0.5, 0.2334], ["N", 0.0, 0.8333, 0.2334], ["N", 1.0, 0.3333, 0.2334], ["H", 0.3333, 1.0, 0.2549], ["H", 0.1667, 0.1667, 0.2549], ["H", 0.3333, 0.5, 0.2549], ["H", 0.5, 0.8333, 0.2549], ["H", 0.6667, 0.6667, 0.2549], ["H", 0.6667, 0.1667, 0.2549], ["H", 0.8333, 0.5, 0.2549], ["H", 0.0, 0.8333, 0.2549], ["H", 1.0, 0.3333, 0.2549], ["O", 0.8806, 0.8337, 0.8891], ["O", 0.6603, 0.3383, 0.6286], ["Ge", 0.4253, 0.1105, 0.7359], ["O", 0.897, 0.0969, 0.8189], ["N", 0.1346, 0.9777, 0.6789], ["Ge", 0.5681, 0.7043, 0.7412], ["Ge", 0.7446, 0.2481, 0.7414], ["O", 0.0926, 0.4665, 0.8634], ["O", 0.7159, 0.4574, 0.6775], ["O", 0.6127, 0.2642, 0.8075], ["Ge", 0.2129, 0.6843, 0.9443], ["N", 0.7855, 0.1923, 0.7761], ["O", 0.2377, 0.8463, 0.9611], ["O", 0.6004, 0.4251, 0.849], ["Ge", 0.812, 0.9688, 0.6545], ["Ge", 0.5284, 0.1072, 0.8279], ["Ge", 0.7453, 0.0409, 0.798], ["Ge", 0.0345, 0.576, 0.7259], ["O", 0.8063, 0.1514, 0.9608], ["O", 0.7291, 0.8692, 0.7912], ["N", 0.1482, 0.3423, 0.6307], ["O", 0.1989, 0.3296, 0.9643], ["N", 0.2349, 0.6948, 0.9073], ["O", 0.7063, 0.1844, 0.9112], ["O", 0.3792, 0.2909, 0.8029], ["O", 0.8173, 0.8549, 0.6819], ["Ge", 0.8842, 0.5421, 0.6612], ["N", 0.7497, 0.157, 0.7109], ["Ge", 0.0082, 0.8832, 0.8637], ["O", 0.9167, 0.8295, 0.8297], ["O", 0.8414, 0.1664, 0.6297], ["N", 0.1042, 0.0187, 0.789], ["Ge", 0.0259, 0.8601, 0.6495], ["O", 0.0588, 0.6943, 0.7524], ["Ge", 0.2864, 0.1329, 0.6646], ["O", 0.9487, 0.9555, 0.6315], ["O", 0.5913, 0.2625, 0.7403], ["O", 0.4644, 0.2045, 0.6752], ["O", 0.4693, 0.962, 0.6308], ["O", 0.5937, 0.9983, 0.8179], ["O", 0.1944, 0.2067, 0.9157], ["Ge", 0.9872, 0.3046, 0.6486], ["O", 0.949, 0.1279, 0.6693], ["Ge", 0.5592, 0.3887, 0.8122], ["Ge", 0.9143, 0.3806, 0.7847], ["Ge", 0.6795, 0.4859, 0.9436], ["N", 0.6552, 0.8843, 0.7291], ["O", 0.99, 0.6108, 0.6918], ["N", 0.8009, 0.3239, 0.8596], ["O", 0.2054, 0.6029, 0.7241], ["Ge", 0.0817, 0.5856, 0.8891], ["O", 0.3457, 0.037, 0.8241], ["O", 0.6688, 0.452, 0.9024], ["La", 0.8178, 0.9718, 0.9261], ["Ge", 0.3293, 0.0478, 0.8762], ["O", 0.4506, 0.9882, 0.7173], ["O", 0.2815, 0.1296, 0.7259], ["O", 0.2664, 0.5157, 0.6724], ["Ge", 0.3327, 0.6266, 0.7001], ["O", 0.9932, 0.6231, 0.8603], ["O", 0.8166, 0.6473, 0.9566], ["O", 0.6701, 0.853, 0.6311], ["O", 0.5919, 0.7452, 0.9124], ["Ge", 0.8263, 0.8864, 0.7198], ["La", 0.1633, 0.3003, 0.8681], ["Ge", 0.5928, 0.6952, 0.8022], ["Ge", 0.2888, 0.1019, 0.7952], ["O", 0.0267, 0.3964, 0.8128], ["N", 0.9758, 0.0852, 0.7247], ["N", 0.7052, 0.3562, 0.9612], ["O", 0.4765, 0.4531, 0.6397], ["O", 0.1736, 0.8903, 0.6304], ["N", 0.9113, 0.4153, 0.7461], ["La", 0.9205, 0.7387, 0.7753], ["Ge", 0.8672, 0.29, 0.8932], ["O", 0.3999, 0.6784, 0.6302], ["O", 0.1727, 0.8982, 0.8642], ["O", 0.3674, 0.6715, 0.9597], ["O", 0.949, 0.1906, 0.8933], ["O", 0.9479, 0.4514, 0.9105], ["O", 0.9961, 0.355, 0.6857], ["Ge", 0.5694, 0.3577, 0.6557], ["O", 0.3737, 0.0516, 0.7705], ["O", 0.3992, 0.4557, 0.8935], ["O", 0.9799, 0.8656, 0.7295], ["N", 0.5211, 0.5058, 0.9548], ["Ge", 0.5979, 0.977, 0.7057], ["N", 0.8947, 0.6805, 0.6385], ["Ge", 0.3797, 0.3031, 0.9083], ["O", 0.6547, 0.9779, 0.6697], ["Ge", 0.9265, 0.1907, 0.7032], ["O", 0.8782, 0.5006, 0.8056], ["O", 0.4782, 0.6557, 0.7737], ["O", 0.0739, 0.551, 0.9624], ["Ge", 0.5255, 0.6719, 0.9456], ["O", 0.7334, 0.7122, 0.741], ["O", 0.0691, 0.0661, 0.8524], ["Ge", 0.502, 0.8412, 0.6474], ["Ge", 0.6434, 0.3219, 0.8735], ["O", 0.6466, 0.5607, 0.7973], ["O", 0.466, 0.2337, 0.9266], ["O", 0.2648, 0.271, 0.679], ["Ge", 0.1058, 0.0296, 0.7145], ["O", 0.5436, 0.6793, 0.8364], ["N", 0.5203, 0.1293, 0.8665], ["O", 0.3126, 0.1829, 0.6295], ["O", 0.6588, 0.8232, 0.9632], ["Ge", 0.3646, 0.044, 0.9435], ["Ge", 0.9964, 0.0132, 0.8174], ["Ge", 0.2961, 0.3988, 0.6538], ["O", 0.4321, 0.795, 0.6843], ["Ge", 0.1477, 0.165, 0.9516], ["O", 0.2764, 0.1142, 0.9649], ["Ge", 0.952, 0.4689, 0.839], ["Ge", 0.6796, 0.193, 0.948], ["N", 0.5132, 0.0447, 0.9591], ["La", 0.635, 0.6355, 0.8757], ["O", 0.3346, 0.2118, 0.874], ["O", 0.2897, 0.9791, 0.9108], ["O", 0.4489, 0.5861, 0.7172], ["O", 0.9591, 0.4575, 0.6372], ["N", 0.9863, 0.0162, 0.9593]]}, "structure_after_r2scan": {"lattice_angstrom": [[9.567, 5.524, 0.0], [-9.567, 5.524, 0.0], [0.0, 0.0, 47.263]], "sites_fractional": [["Ga", 0.9955, 0.4957, 0.5956], ["Ga", 0.1681, 0.8346, 0.5935], ["Ga", 0.994, 0.9944, 0.5928], ["Ga", 0.1599, 0.3276, 0.5921], ["Ga", 0.3378, 0.6652, 0.5941], ["Ga", 0.3253, 0.1585, 0.5922], ["Ga", 0.4963, 0.4918, 0.5954], ["Ga", 0.6656, 0.8298, 0.592], ["Ga", 0.4966, 0.9938, 0.5936], ["Ga", 0.6627, 0.3293, 0.5911], ["Ga", 0.8406, 0.6633, 0.5983], ["Ga", 0.8293, 0.1672, 0.5917], ["N", 0.166, 0.6629, 0.5824], ["N", 0.3336, 0.9978, 0.5792], ["N", 0.1588, 0.1601, 0.579], ["N", 0.3338, 0.4953, 0.5807], ["N", 0.501, 0.8305, 0.5786], ["N", 0.4934, 0.3287, 0.5798], ["N", 0.668, 0.659, 0.5833], ["N", 0.8307, 0.9987, 0.5796], ["N", 0.6604, 0.1619, 0.5793], ["N", 0.8343, 0.4996, 0.5806], ["N", 0.9967, 0.8286, 0.5801], ["N", 0.9971, 0.3351, 0.579], ["Ga", 0.1663, 0.6657, 0.5398], ["Ga", 0.3337, 0.9998, 0.5385], ["Ga", 0.1653, 0.1655, 0.5383], ["Ga", 0.3342, 0.4998, 0.5391], ["Ga", 0.5001, 0.8335, 0.5383], ["Ga", 0.4987, 0.3331, 0.5386], ["Ga", 0.6675, 0.6646, 0.54], ["Ga", 0.8335, 0.0002, 0.5384], ["Ga", 0.6652, 0.1654, 0.5384], ["Ga", 0.8348, 0.5015, 0.5393], ["Ga", 0.9991, 0.8322, 0.5391], ["Ga", 0.9998, 0.3345, 0.5384], ["N", 0.0, 0.5, 0.5252], ["N", 0.1667, 0.8333, 0.5252], ["N", 0.0, 0.0, 0.5252], ["N", 0.1667, 0.3333, 0.5252], ["N", 0.3333, 0.6667, 0.5252], ["N", 0.3333, 0.1667, 0.5252], ["N", 0.5, 0.5, 0.5252], ["N", 0.6667, 0.8333, 0.5252], ["N", 0.5, 0.0, 0.5252], ["N", 0.6667, 0.3333, 0.5252], ["N", 0.8333, 0.6667, 0.5252], ["N", 0.8333, 0.1667, 0.5252], ["Ga", 0.0, 0.5, 0.4837], ["Ga", 0.1667, 0.8333, 0.4837], ["Ga", 0.0, 0.0, 0.4837], ["Ga", 0.1667, 0.3333, 0.4837], ["Ga", 0.3333, 0.6667, 0.4837], ["Ga", 0.3333, 0.1667, 0.4837], ["Ga", 0.5, 0.5, 0.4837], ["Ga", 0.6667, 0.8333, 0.4837], ["Ga", 0.5, 0.0, 0.4837], ["Ga", 0.6667, 0.3333, 0.4837], ["Ga", 0.8333, 0.6667, 0.4837], ["Ga", 0.8333, 0.1667, 0.4837], ["N", 0.1667, 0.6667, 0.4702], ["N", 0.3333, 1.0, 0.4702], ["N", 0.1667, 0.1667, 0.4702], ["N", 0.3333, 0.5, 0.4702], ["N", 0.5, 0.8333, 0.4702], ["N", 0.5, 0.3333, 0.4702], ["N", 0.6667, 0.6667, 0.4702], ["N", 0.8333, 1.0, 0.4702], ["N", 0.6667, 0.1667, 0.4702], ["N", 0.8333, 0.5, 0.4702], ["N", 0.0, 0.8333, 0.4702], ["N", 1.0, 0.3333, 0.4702], ["Ga", 0.1667, 0.6667, 0.4288], ["Ga", 0.3333, 1.0, 0.4288], ["Ga", 0.1667, 0.1667, 0.4288], ["Ga", 0.3333, 0.5, 0.4288], ["Ga", 0.5, 0.8333, 0.4288], ["Ga", 0.5, 0.3333, 0.4288], ["Ga", 0.6667, 0.6667, 0.4288], ["Ga", 0.8333, 1.0, 0.4288], ["Ga", 0.6667, 0.1667, 0.4288], ["Ga", 0.8333, 0.5, 0.4288], ["Ga", 0.0, 0.8333, 0.4288], ["Ga", 1.0, 0.3333, 0.4288], ["N", 0.0, 0.5, 0.4153], ["N", 0.1667, 0.8333, 0.4153], ["N", 0.0, 0.0, 0.4153], ["N", 0.1667, 0.3333, 0.4153], ["N", 0.3333, 0.6667, 0.4153], ["N", 0.3333, 0.1667, 0.4153], ["N", 0.5, 0.5, 0.4153], ["N", 0.6667, 0.8333, 0.4153], ["N", 0.5, 0.0, 0.4153], ["N", 0.6667, 0.3333, 0.4153], ["N", 0.8333, 0.6667, 0.4153], ["N", 0.8333, 0.1667, 0.4153], ["Ga", 0.0, 0.5, 0.3738], ["Ga", 0.1667, 0.8333, 0.3738], ["Ga", 0.0, 0.0, 0.3738], ["Ga", 0.1667, 0.3333, 0.3738], ["Ga", 0.3333, 0.6667, 0.3738], ["Ga", 0.3333, 0.1667, 0.3738], ["Ga", 0.5, 0.5, 0.3738], ["Ga", 0.6667, 0.8333, 0.3738], ["Ga", 0.5, 0.0, 0.3738], ["Ga", 0.6667, 0.3333, 0.3738], ["Ga", 0.8333, 0.6667, 0.3738], ["Ga", 0.8333, 0.1667, 0.3738], ["N", 0.1667, 0.6667, 0.3603], ["N", 0.3333, 1.0, 0.3603], ["N", 0.1667, 0.1667, 0.3603], ["N", 0.3333, 0.5, 0.3603], ["N", 0.5, 0.8333, 0.3603], ["N", 0.5, 0.3333, 0.3603], ["N", 0.6667, 0.6667, 0.3603], ["N", 0.8333, 1.0, 0.3603], ["N", 0.6667, 0.1667, 0.3603], ["N", 0.8333, 0.5, 0.3603], ["N", 0.0, 0.8333, 0.3603], ["N", 1.0, 0.3333, 0.3603], ["H", 0.3333, 1.0, 0.3387], ["H", 0.1667, 0.1667, 0.3387], ["H", 0.3333, 0.5, 0.3387], ["H", 0.5, 0.8333, 0.3387], ["H", 0.6667, 0.6667, 0.3387], ["H", 0.6667, 0.1667, 0.3387], ["H", 0.8333, 0.5, 0.3387], ["H", 0.0, 0.8333, 0.3387], ["H", 1.0, 0.3333, 0.3387], ["Ga", 0.0073, 0.5062, 0.0002], ["Ga", 0.1702, 0.835, 0.0014], ["Ga", 0.9971, 0.0011, 0.9985], ["Ga", 0.1699, 0.3364, 0.0012], ["Ga", 0.3388, 0.6701, 0.002], ["Ga", 0.3321, 0.1677, 0.0022], ["Ga", 0.5019, 0.5014, 0.9974], ["Ga", 0.6701, 0.8369, 0.002], ["Ga", 0.5011, 0.0049, 0.999], ["Ga", 0.6702, 0.3415, 0.0012], ["Ga", 0.8336, 0.667, 0.9973], ["Ga", 0.8324, 0.1683, 0.9986], ["N", 0.1738, 0.6722, 0.0148], ["N", 0.3349, 0.0023, 0.0141], ["N", 0.1652, 0.1658, 0.0145], ["N", 0.3385, 0.504, 0.0136], ["N", 0.5025, 0.8398, 0.0137], ["N", 0.4987, 0.3364, 0.0134], ["N", 0.6687, 0.6674, 0.0134], ["N", 0.8345, 0.0046, 0.0138], ["N", 0.6674, 0.1706, 0.0135], ["N", 0.8405, 0.5063, 0.0136], ["N", 0.0008, 0.834, 0.0118], ["N", 0.0003, 0.3345, 0.0127], ["Ga", 0.1674, 0.6672, 0.0556], ["Ga", 0.334, 0.0002, 0.0553], ["Ga", 0.1658, 0.166, 0.0552], ["Ga", 0.3349, 0.5004, 0.0549], ["Ga", 0.5005, 0.8349, 0.055], ["Ga", 0.4998, 0.3345, 0.0548], ["Ga", 0.6671, 0.666, 0.0545], ["Ga", 0.834, 0.0013, 0.0548], ["Ga", 0.6669, 0.167, 0.0546], ["Ga", 0.8348, 0.5017, 0.0547], ["Ga", 0.9991, 0.833, 0.054], ["Ga", 0.9994, 0.333, 0.0544], ["N", 0.0, 0.5, 0.0685], ["N", 0.1667, 0.8333, 0.0685], ["N", 0.0, 0.0, 0.0685], ["N", 0.1667, 0.3333, 0.0685], ["N", 0.3333, 0.6667, 0.0685], ["N", 0.3333, 0.1667, 0.0685], ["N", 0.5, 0.5, 0.0685], ["N", 0.6667, 0.8333, 0.0685], ["N", 0.5, 0.0, 0.0685], ["N", 0.6667, 0.3333, 0.0685], ["N", 0.8333, 0.6667, 0.0685], ["N", 0.8333, 0.1667, 0.0685], ["Ga", 0.0, 0.5, 0.1099], ["Ga", 0.1667, 0.8333, 0.1099], ["Ga", 0.0, 0.0, 0.1099], ["Ga", 0.1667, 0.3333, 0.1099], ["Ga", 0.3333, 0.6667, 0.1099], ["Ga", 0.3333, 0.1667, 0.1099], ["Ga", 0.5, 0.5, 0.1099], ["Ga", 0.6667, 0.8333, 0.1099], ["Ga", 0.5, 0.0, 0.1099], ["Ga", 0.6667, 0.3333, 0.1099], ["Ga", 0.8333, 0.6667, 0.1099], ["Ga", 0.8333, 0.1667, 0.1099], ["N", 0.1667, 0.6667, 0.1234], ["N", 0.3333, 1.0, 0.1234], ["N", 0.1667, 0.1667, 0.1234], ["N", 0.3333, 0.5, 0.1234], ["N", 0.5, 0.8333, 0.1234], ["N", 0.5, 0.3333, 0.1234], ["N", 0.6667, 0.6667, 0.1234], ["N", 0.8333, 1.0, 0.1234], ["N", 0.6667, 0.1667, 0.1234], ["N", 0.8333, 0.5, 0.1234], ["N", 0.0, 0.8333, 0.1234], ["N", 1.0, 0.3333, 0.1234], ["Ga", 0.1667, 0.6667, 0.1649], ["Ga", 0.3333, 1.0, 0.1649], ["Ga", 0.1667, 0.1667, 0.1649], ["Ga", 0.3333, 0.5, 0.1649], ["Ga", 0.5, 0.8333, 0.1649], ["Ga", 0.5, 0.3333, 0.1649], ["Ga", 0.6667, 0.6667, 0.1649], ["Ga", 0.8333, 1.0, 0.1649], ["Ga", 0.6667, 0.1667, 0.1649], ["Ga", 0.8333, 0.5, 0.1649], ["Ga", 0.0, 0.8333, 0.1649], ["Ga", 1.0, 0.3333, 0.1649], ["N", 0.0, 0.5, 0.1784], ["N", 0.1667, 0.8333, 0.1784], ["N", 0.0, 0.0, 0.1784], ["N", 0.1667, 0.3333, 0.1784], ["N", 0.3333, 0.6667, 0.1784], ["N", 0.3333, 0.1667, 0.1784], ["N", 0.5, 0.5, 0.1784], ["N", 0.6667, 0.8333, 0.1784], ["N", 0.5, 0.0, 0.1784], ["N", 0.6667, 0.3333, 0.1784], ["N", 0.8333, 0.6667, 0.1784], ["N", 0.8333, 0.1667, 0.1784], ["Ga", 0.0, 0.5, 0.2198], ["Ga", 0.1667, 0.8333, 0.2198], ["Ga", 0.0, 0.0, 0.2198], ["Ga", 0.1667, 0.3333, 0.2198], ["Ga", 0.3333, 0.6667, 0.2198], ["Ga", 0.3333, 0.1667, 0.2198], ["Ga", 0.5, 0.5, 0.2198], ["Ga", 0.6667, 0.8333, 0.2198], ["Ga", 0.5, 0.0, 0.2198], ["Ga", 0.6667, 0.3333, 0.2198], ["Ga", 0.8333, 0.6667, 0.2198], ["Ga", 0.8333, 0.1667, 0.2198], ["N", 0.1667, 0.6667, 0.2334], ["N", 0.3333, 1.0, 0.2334], ["N", 0.1667, 0.1667, 0.2334], ["N", 0.3333, 0.5, 0.2334], ["N", 0.5, 0.8333, 0.2334], ["N", 0.5, 0.3333, 0.2334], ["N", 0.6667, 0.6667, 0.2334], ["N", 0.8333, 1.0, 0.2334], ["N", 0.6667, 0.1667, 0.2334], ["N", 0.8333, 0.5, 0.2334], ["N", 0.0, 0.8333, 0.2334], ["N", 1.0, 0.3333, 0.2334], ["H", 0.3333, 1.0, 0.2549], ["H", 0.1667, 0.1667, 0.2549], ["H", 0.3333, 0.5, 0.2549], ["H", 0.5, 0.8333, 0.2549], ["H", 0.6667, 0.6667, 0.2549], ["H", 0.6667, 0.1667, 0.2549], ["H", 0.8333, 0.5, 0.2549], ["H", 0.0, 0.8333, 0.2549], ["H", 1.0, 0.3333, 0.2549], ["O", 0.8501, 0.7944, 0.8911], ["O", 0.6705, 0.3622, 0.6286], ["Ge", 0.4176, 0.097, 0.7378], ["O", 0.9036, 0.0848, 0.8177], ["N", 0.1339, 0.9687, 0.6789], ["Ge", 0.5614, 0.691, 0.7416], ["Ge", 0.7375, 0.2354, 0.7417], ["O", 0.0707, 0.48, 0.8623], ["O", 0.7139, 0.452, 0.6791], ["O", 0.6018, 0.2609, 0.8108], ["Ge", 0.2009, 0.6717, 0.9449], ["N", 0.7719, 0.1778, 0.7769], ["O", 0.2177, 0.8367, 0.9615], ["O", 0.5613, 0.4052, 0.8542], ["Ge", 0.8037, 0.9382, 0.6564], ["Ge", 0.5285, 0.1048, 0.8318], ["Ge", 0.7422, 0.0323, 0.7999], ["Ge", 0.0278, 0.5624, 0.727], ["O", 0.7958, 0.1596, 0.9595], ["O", 0.72, 0.8588, 0.7935], ["N", 0.1418, 0.3316, 0.631], ["O", 0.2039, 0.3316, 0.9636], ["N", 0.2206, 0.7021, 0.9084], ["O", 0.6802, 0.2091, 0.9114], ["O", 0.3542, 0.2645, 0.8054], ["O", 0.8115, 0.8315, 0.6837], ["Ge", 0.8808, 0.5369, 0.6617], ["N", 0.7421, 0.1433, 0.7112], ["Ge", 0.9729, 0.8136, 0.8656], ["O", 0.8853, 0.782, 0.8306], ["O", 0.8309, 0.1892, 0.6296], ["N", 0.0894, 0.9799, 0.7942], ["Ge", 0.0295, 0.852, 0.6494], ["O", 0.0579, 0.6845, 0.7529], ["Ge", 0.2848, 0.1246, 0.6646], ["O", 0.9457, 0.9425, 0.6319], ["O", 0.5838, 0.2492, 0.7409], ["O", 0.4651, 0.1968, 0.6732], ["O", 0.4767, 0.9641, 0.6316], ["O", 0.6086, 0.0061, 0.8237], ["O", 0.1667, 0.1964, 0.9131], ["Ge", 0.9829, 0.3064, 0.648], ["O", 0.9283, 0.1085, 0.6674], ["Ge", 0.5303, 0.3703, 0.817], ["Ge", 0.8956, 0.3635, 0.7868], ["Ge", 0.6782, 0.4991, 0.9432], ["N", 0.6508, 0.8711, 0.7299], ["O", 0.986, 0.5988, 0.6928], ["N", 0.7714, 0.3287, 0.8629], ["O", 0.194, 0.5776, 0.7249], ["Ge", 0.0661, 0.5864, 0.8909], ["O", 0.3426, 0.0139, 0.8255], ["O", 0.6939, 0.4892, 0.9053], ["La", 0.827, 0.9568, 0.9232], ["Ge", 0.3047, 0.0318, 0.8732], ["O", 0.4451, 0.9735, 0.72], ["O", 0.2769, 0.1163, 0.7258], ["O", 0.2618, 0.5049, 0.6724], ["Ge", 0.3241, 0.6136, 0.7005], ["O", 0.9577, 0.6256, 0.8657], ["O", 0.8213, 0.6511, 0.9584], ["O", 0.666, 0.8419, 0.6315], ["O", 0.5754, 0.7458, 0.9129], ["Ge", 0.8216, 0.8728, 0.7213], ["La", 0.0899, 0.2608, 0.8561], ["Ge", 0.5777, 0.6838, 0.8033], ["Ge", 0.2751, 0.0759, 0.7982], ["O", 0.9814, 0.3577, 0.818], ["N", 0.9702, 0.0733, 0.7232], ["N", 0.6705, 0.3503, 0.9615], ["O", 0.4707, 0.4451, 0.6406], ["O", 0.1759, 0.8773, 0.6308], ["N", 0.8996, 0.4048, 0.7481], ["La", 0.9156, 0.7228, 0.7762], ["Ge", 0.8455, 0.29, 0.8939], ["O", 0.3921, 0.6758, 0.6308], ["O", 0.154, 0.8719, 0.8645], ["O", 0.3614, 0.6773, 0.9606], ["O", 0.9093, 0.1752, 0.8904], ["O", 0.9493, 0.4436, 0.9128], ["O", 0.9901, 0.3408, 0.6855], ["Ge", 0.5698, 0.3586, 0.6564], ["O", 0.3636, 0.0381, 0.772], ["O", 0.3356, 0.4357, 0.8811], ["O", 0.9771, 0.8567, 0.7307], ["N", 0.5241, 0.5215, 0.9562], ["Ge", 0.5903, 0.9628, 0.7071], ["N", 0.8919, 0.6756, 0.6393], ["Ge", 0.3282, 0.2883, 0.895], ["O", 0.6477, 0.9554, 0.6714], ["Ge", 0.9154, 0.1732, 0.7014], ["O", 0.8788, 0.5026, 0.8065], ["O", 0.4696, 0.6463, 0.7738], ["O", 0.0662, 0.5403, 0.9635], ["Ge", 0.5227, 0.6809, 0.9468], ["O", 0.7269, 0.6991, 0.7427], ["O", 0.0107, 0.0096, 0.8575], ["Ge", 0.4962, 0.835, 0.6485], ["Ge", 0.6058, 0.3089, 0.8827], ["O", 0.62, 0.5416, 0.8014], ["O", 0.4659, 0.2763, 0.9091], ["O", 0.2627, 0.2609, 0.6798], ["Ge", 0.1011, 0.0179, 0.7144], ["O", 0.5228, 0.6825, 0.8366], ["N", 0.4975, 0.1197, 0.8688], ["O", 0.2938, 0.1702, 0.6294], ["O", 0.6599, 0.8345, 0.963], ["Ge", 0.3351, 0.0064, 0.9444], ["Ge", 0.9723, 0.9686, 0.8214], ["Ge", 0.2889, 0.3856, 0.6542], ["O", 0.4183, 0.7838, 0.6853], ["Ge", 0.1531, 0.1688, 0.9497], ["O", 0.2921, 0.1286, 0.962], ["Ge", 0.9186, 0.4619, 0.8416], ["Ge", 0.6618, 0.1939, 0.9487], ["N", 0.4989, 0.0362, 0.9583], ["La", 0.595, 0.621, 0.8761], ["O", 0.2738, 0.1743, 0.8652], ["O", 0.2731, 0.9983, 0.911], ["O", 0.4435, 0.5755, 0.7171], ["O", 0.9684, 0.4667, 0.6379], ["N", 0.9916, 0.0208, 0.9589]]}, "definitions": "The barrier for holes is the channel's valence edge less the insulator's, and that for electrons is the insulator's conduction edge less the channel's. By our own rule, the glass's valence edge passes over one filled level for every 20 anions, which in oxides usually puts it 0.2 to 0.7 eV under the highest, and with nitrogen can put it further. Its conduction edge passes over up to as many empty levels that are spread over fewer than ten atoms.", "run_times": ["r²SCAN and HSE06 on the channel's crystal (4 atoms): 11 s on 16 vCPUs (Intel Xeon).", "melt, quench and vibrations of the glass with PET-MAD, 6 runs (111 atoms): 2,369 to 2,764 s each on 4 vCPUs (AMD EPYC).", "r²SCAN relaxation of the glass in the DFT code, 6 runs (111 atoms): 261 to 869 s each on 16 vCPUs (AMD EPYC, Intel Xeon).", "levels of the glass in the DFT code, once with HSE06 and twice with dielectric-dependent PBE0, 6 runs (111 atoms): 520 to 758 s each on 16 vCPUs (AMD EPYC, Intel Xeon).", "melt and quench of the insulator on the channel with PET-MAD, 10 runs (290 atoms): 1,099 to 2,039 s each on 16 vCPUs (AMD EPYC).", "r²SCAN relaxation of the stack in the DFT code, 10 runs (380 atoms): 411 to 968 s each on 16 vCPUs (AMD EPYC, Intel Xeon)."]}